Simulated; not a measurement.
{"formula": "CdSb2", "space_group": "Pna2_1", "property": "piezoelectric response", "method": {"name": "r²SCAN+rVV10, from the Berry phases and stresses of strained cells, the Born charges and the vibrations at Γ, at 0 K, with the response to a field in r²SCAN", "program": "dft", "known_error": "In our tests of r²SCAN on three crystals like wurtzite, d₃₃ was 2 to 20% from the measured one, and a soft crystal's coefficients, or those whose electrons' and atoms' parts largely cancel, can be much further off."}, "notes": ["The coefficients are the independent ones of one domain, in Voigt's notation, with x along a and y in the plane of a and b. e is for a held strain, and d for a free crystal. Both change sign in the inverted crystal.", "The values leave out spin–orbit coupling.", "The remaining notes are on the crystal's structure and ground state.", "Without spin–orbit coupling, a narrow gap in r²SCAN+rVV10 of a compound of Sb, Te, Hg or Tl can be too wide as well as too narrow."], "caution": "Some of these results are doubtful; see the notes after them.", "structure": {"cell": {"a": 11.131, "b": 6.187, "c": 6.156}, "sites": [["Cd", "4a", 0.1482, 0.1068, 0], ["Sb", "4a", 0.0036, 0.7591, 0.1597], ["Sb", "4a", 0.142, 0.423, 0.3297]], "relaxed_in": "r²SCAN+rVV10", "starting_structure": "a guess, made by putting other elements into another crystal's structure, and relaxing or resizing it with learned potentials"}, "values": {"largest_longitudinal_e_C_per_m2": 0.07, "largest_longitudinal_d_pC_per_N": 2.8, "largest_shear_d_pC_per_N": 5.3, "size_of_hydrostatic_d_pC_per_N": 0.7, "largest_longitudinal_g_mV_m_per_N": 23.6, "largest_thickness_coupling_k2_percent": 0.1, "largest_shear_thickness_coupling_k2_percent": 0.3, "largest_clamped_film_e31f_C_per_m2": 0.13, "largest_harvesting_figure_GPa": 0.14, "e_C_per_m2": {"e15": 0.0, "e24": -0.04, "e31": -0.03, "e32": -0.1, "e33": 0.04}, "d_pC_per_N": {"d15": 0.0, "d24": -1.8, "d31": -0.1, "d32": -3.5, "d33": 2.8}, "elastic_constants_GPa": {"C11": 59.9, "C12": 30.8, "C13": 29.8, "C22": 56.0, "C23": 33.4, "C33": 56.7, "C44": 24.5, "C55": 16.6, "C66": 16.7}}, "ground_state": {"method": "r²SCAN+rVV10", "program": "dft", "energy_above_hull_meV_per_atom": 38, "magnetic_order": "none"}, "notes_on_the_results": {"notes": ["The longitudinal e is largest in size along (x, y, z) = (0.00, 0.85, 0.52), at −0.07 C/m². Of that, −0.25 comes from the electrons with the atoms held, and +0.18 from the atoms' shifts, to which the vibration at 167 cm⁻¹ (82% Sb and 18% Cd, by kinetic energy) gives +0.09.", "A plate's most nearly longitudinal thickness vibration has a coupling k² of up to 0.1%, with the plate's normal along (x, y, z) = (0.00, 0.88, 0.48). Along it, the static permittivity with the cell held is 13.6, and the stiffness against stretching is 65 GPa. A shear thickness vibration's k² is up to 0.3%, with the normal along (x, y, z) = (0.00, 0.58, 0.82). Its motion is along (x, y, z) = (0.00, 0.77, −0.63), with an e of 0.06 C/m² in size and a stiffness at zero field of 12.6 GPa. The static permittivity along that normal is 13.6.", "In a film that its substrate holds in the plane, the transverse coefficient e₃₁,f, which is the charge on its faces for a stretch in the plane, is up to 0.13 C/m² in size, with the film's normal along c. With that normal, e₃₁,f is −0.13 C/m² for a stretch along (x, y, z) = (0.00, 1.00, 0.00), against −0.05 for one across that. Of the −0.13, −0.26 comes from the electrons with the atoms held, and +0.13 from the atoms' shifts, to which the vibration at 148 cm⁻¹ (61% Sb and 39% Cd, by kinetic energy) gives +0.20. The harvesting figure e₃₁,f²/ε is up to 0.14 GPa, with the normal along c, where the film's relative permittivity is 13.6.", "In size, the largest longitudinal d is 2.8 pC/N, along c. The largest voltage coefficient g of a plate with electrodes on its faces, which is d over the free crystal's permittivity, both along its normal, is 23.6 mV m/N, along c. The largest shear coefficient of any cut is 5.3 pC/N in size, with the field along (x, y, z) = (0.00, 0.54, 0.84), and the shear in a plane that contains the field. The hydrostatic coefficient, which is the polarisation that an equal pressure on all sides gives, is 0.7 pC/N in size. For a field along the polar axis, in whichever sense gives the larger result, the least of the three principal strain coefficients is −2.8 pC/N.", "The electrons' and the atoms' parts largely cancel, so e and the figures that follow from it are rough.", "The remaining notes are on the crystal's structure and ground state.", "Another structure of this formula, one built by analogy with a form of CdAs₂, in space group I4_122, lies 18 meV per atom below the crystal."]}, "run_times": {"this_property": ["r²SCAN+rVV10 finite-difference Γ-point phonons with their ground state (12 atoms, 75 k-points): 2.1 min on 16 vCPUs (AMD EPYC).", "r²SCAN DFPT permittivity and Born charges with their ground state (12 atoms, 75 k-points, 405-point k-mesh for the density and further k-points of its own for the field's response): 3.1 min on 16 vCPUs (AMD EPYC).", "r²SCAN+rVV10 single point with Berry-phase polarisation, 7 runs (12 atoms, 256 k-points): 23 to 51 s each on 16 vCPUs, summing to 3.9 min.", "Together these used 2.4 vCPU-hours."]}}